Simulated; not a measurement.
{"formula": "C14H14Cl2N4O4", "space_group": "P2_1/c", "property": "band gap", "method": {"name": "HSE06, without phonons or spin–orbit coupling, but for the values that name the coupling", "program": "dft", "known_error": ""}, "notes": ["Coordinates of k are in the reciprocal axes of the conventional cell."], "structure": {"cell": {"a": 13.562, "b": 5.033, "c": 11.47, "beta": 104.58}, "sites": [["C", "4e", 0.0357, 0.0754, 0.4857], ["C", "4e", 0.0807, 0.1957, 0.0613], ["C", "4e", 0.227, 0.5819, 0.2485], ["C", "4e", 0.281, 0.1425, 0.805], ["C", "4e", 0.32, 0.5794, 0.1032], ["C", "4e", 0.3547, 0.2532, 0.7576], ["C", "4e", 0.3742, 0.1408, 0.6542], ["H", "4e", 0.0627, 0.0346, 0.4062], ["H", "4e", 0.1096, 0.6607, 0.7403], ["H", "4e", 0.1254, 0.5983, 0.3517], ["H", "4e", 0.1909, 0.5775, 0.5841], ["H", "4e", 0.2628, 0.224, 0.8845], ["H", "4e", 0.3329, 0.6726, 0.0229], ["H", "4e", 0.3975, 0.0749, 0.2992], ["O", "4e", 0.0477, 0.1176, 0.1458], ["O", "4e", 0.1572, 0.0868, 0.0281], ["N", "4e", 0.1545, 0.6991, 0.292], ["N", "4e", 0.2478, 0.6883, 0.1492], ["Cl", "4e", 0.4645, 0.2166, 0.0901]], "relaxed_in": "r²SCAN+rVV10", "starting_structure": "a measured one from the Crystallography Open Database"}, "values": {"band_gap_eV": 2.97, "gap_type": "direct", "valence_top_at": "zone-boundary point k = (0.5, 0.5, 0)", "conduction_bottom_at": "zone-boundary point k = (0.5, 0.5, 0)", "least_direct_gap_eV": 2.97, "band_gap_with_spin_orbit_eV": 2.97}, "ground_state": {"method": "r²SCAN+rVV10", "program": "dft", "energy_above_hull_meV_per_atom": 252, "band_gap_eV": 2.11, "magnetic_order": "none"}, "notes_on_the_results": {"notes": ["Spin–orbit coupling doesn't change the gap in r²SCAN on this structure, and so is taken not to change HSE06's."]}, "run_times": {"this_property": ["HSE06 single point with band energies (76 atoms, 18 k-points, bands at 6 k-points): 40 s on 32 vCPUs (AMD EPYC).", "r²SCAN single point, 2 runs (76 atoms): 12 s (16 k-points) and 19 s (60 k-points) on 16 vCPUs.", "r²SCAN single point with band energies, 2 runs (76 atoms, 16 k-points): 18 s (bands at 22 k-points) and 19 s (bands at 45 k-points) on 16 vCPUs (AMD EPYC).", "r²SCAN+SOC single point with band energies (76 atoms, 16 k-points, with a search for the band edges over many further k-points): 56 s on 16 vCPUs (Intel Xeon).", "Together these used 54 vCPU-minutes.", "Of these, the runs added for a study of the band edges with spin–orbit coupling (methods run: r²SCAN, r²SCAN+SOC) used 33 vCPU-minutes.", "A calculation may also rest on runs that weren't added for it."]}}